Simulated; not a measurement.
{"formula": "CuAu2Zn6", "space_group": "C2/m", "property": "plasma frequency and Fermi velocity", "method": {"name": "r²SCAN", "program": "The DFT code and BoltzTraP2 26.3.1", "known_error": "In our tests on 28 metals, its plasma frequencies missed the measured ones by 13% in the median and were mostly too high, most of all in the magnets Fe and FeSn, at 1.7 and 2.6 times the measured."}, "notes": ["BoltzTraP2 interpolated the bands from 3989 irreducible k-points. The sums over the Fermi surface are at 300 K, without spin–orbit coupling. The plasma frequency is Drude's, unscreened. All electrons are taken to have one mean free path λ, which isn't calculated. Correlations that make electrons heavier are left out."], "structure": {"cell": {"a": 8.573, "b": 3.837, "c": 8.238, "beta": 107.21}, "sites": [["Cu", "2a", 0, 0, 0], ["Au", "4i", 0.3262, 0, 0.7766], ["Zn", "4i", 0.0029, 0, 0.331], ["Zn", "4i", 0.338, 0, 0.1049], ["Zn", "4i", 0.339, 0, 0.4468]], "relaxed_in": "r²SCAN", "starting_structure": "a calculated one from the Alexandria database"}, "values": {"plasma_frequency_eV": 7.8, "rms_fermi_velocity_1e5_m_per_s": 12.4, "resistivity_times_mean_free_path_1e-16_ohm_m2": 10.4, "lowest_plasma_frequency_eV": 7.13, "highest_plasma_frequency_eV": 8.35, "resistivity_times_mean_free_path_along_best_axis_1e-16_ohm_m2": 9.31, "resistivity_times_mean_free_path_along_worst_axis_1e-16_ohm_m2": 11.9}, "ground_state": {"method": "r²SCAN", "program": "dft", "energy_above_hull_meV_per_atom": 39, "magnetic_order": "none"}, "notes_on_the_results": {"notes": ["The plasma frequency is 8.35 eV at 2° from the normal to the ab plane, 7.89 along b and 7.13 at 2° from a, with a root mean square of 7.80. On their own k-mesh, these sums have 0.22 states per eV and atom at the Fermi level.", "The resistivity times λ is 9.31 × 10⁻¹⁶ Ω m² at 7° from the normal to the ab plane, 10.2 along b and 11.9 at 7° from a, with a harmonic mean of 10.4."]}, "run_times": {"this_property": ["r²SCAN single point with band energies, 9 runs (9 atoms, 320 k-points): from 9 s (bands at 164 k-points) to 25 s (bands at 1,330 k-points) on 16 vCPUs (AMD EPYC), summing to 2.8 min.", "BoltzTraP2, band interpolation and Boltzmann transport, 3 runs (9 atoms): from 10 s (6 bands, 164 irreducible k-points) to 20 s (7 bands, 1,214 irreducible k-points) on 4 vCPUs (AMD EPYC), summing to 44 s.", "BoltzTraP2, band interpolation and Boltzmann transport (9 atoms, 7 bands, 3,989 irreducible k-points): 48 s on 32 vCPUs (AMD EPYC).", "Together these used 73 vCPU-minutes."]}}